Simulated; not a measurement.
{"formula": "Sr4V2O4(Se2O5)(SeO3)4", "space_group": "Fdd2", "property": "the gap and the moments in HISS, a hybrid with two range separations", "method": {"name": "a middle-range hybrid, starting from the crystal as relaxed in r²SCAN", "program": "dft", "run_in": "HISS", "in_general": "HISS has exact exchange only at middle range (Lucero et al., 2012). Spin–orbit coupling and zero-point motion are left out. Allowing for those, in our tests it usually beat HSE06 in main-group semiconductors above 1.5 eV (tetrahedral ones mostly within 0.3), copper and silver halides, and wide-gap ionic crystals, though there it stays too narrow. Narrower gaps were too wide, and transition-metal oxides' by up to 3 eV. The DFT code gives the levels and the moments, and our own scripts find the band edges among them.", "caveats": ["The authors of HISS fitted its three parameters partly to the band gaps of a small set of solids, and this crystal may have been among them."]}, "notes": ["The DFT code calculated the crystal as relaxed in r²SCAN, with no atom moved, in HISS, which has exact exchange only at middle range, on PBE: at most 36%, where two electrons are 0.8 Å apart, and none where they meet or are far apart."], "structure": {"cell": {"a": 12.15, "b": 25.342, "c": 12.896}, "sites": [["Sr", "16b", 0.1076, 0.2142, 0], ["Sr", "16b", 0.1209, 0.3775, 0.9769], ["V", "16b", 0.1072, 0.1303, 0.2554], ["Se", "16b", 0.0992, 0.0617, 0.9579], ["Se", "16b", 0.1082, 0.4497, 0.7235], ["Se", "16b", 0.1233, 0.0235, 0.507], ["O", "8a", 0, 0, 0.44], ["O", "16b", 0.0156, 0.4236, 0.5312], ["O", "16b", 0.0339, 0.4056, 0.7978], ["O", "16b", 0.0388, 0.2131, 0.5551], ["O", "16b", 0.0474, 0.0524, 0.8367], ["O", "16b", 0.0585, 0.165, 0.1596], ["O", "16b", 0.0696, 0.0504, 0.6146], ["O", "16b", 0.0703, 0.1546, 0.3978], ["O", "16b", 0.0768, 0.2166, 0.802], ["O", "16b", 0.0808, 0.3279, 0.46], ["O", "16b", 0.0871, 0.3706, 0.1891]], "relaxed_in": "r²SCAN", "starting_structure": "a measured one from the Crystallography Open Database"}, "values": {"band_gap_by_HISS_in_eV": 4.76, "excess_of_the_least_direct_gap_over_the_band_gap_by_HISS_in_eV": 0}, "notes_on_the_results": {"notes": ["Band gap (HISS): 4.76 eV, direct, at Γ. The conduction bands are as low at the zone-boundary point k = (1, 0, 0), to within 0.01 eV. r²SCAN's own gap is 3.00 eV, and direct. Here k is in the reciprocal axes of the conventional cell."]}, "run_times": {"this_calculation": ["HISS single point with band energies (66 atoms, 9 k-points, bands at 4 k-points): 6.6 min on 32 vCPUs (AMD EPYC)."]}}